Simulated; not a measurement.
{"formula": "Cu2AsO4", "space_group": "P-1", "property": "refractive index and optical absorption", "method": {"name": "r²SCAN by independent particles, moved to HSE06's gap, without excitons, local fields, phonons or spin–orbit coupling", "program": "dft", "known_error": "Our tests don't cover a spectrum that fails its checks."}, "notes": ["The remaining notes are on the crystal's structure and ground state.", "r²SCAN binds monovalent Cu in oxides too weakly against divalent Cu and the metal, by about 0.1 eV for each Cu atom in our test against measurement. So it makes Cu₂O unstable against CuO and Cu, though the real one is stable.", "r²SCAN can choose the wrong magnetic order, or give one to a crystal that really has none."], "caution": "Some of these results are doubtful; see the notes after them.", "structure": {"cell": {"a": 6.147, "b": 6.352, "c": 9.579, "alpha": 75.11, "beta": 84.92, "gamma": 78.57}, "sites": [["Cu", "2i", 0.0228, 0.1209, 0.2293], ["Cu", "2i", 0.1903, 0.338, 0.4568], ["Cu", "2i", 0.447, 0.6087, 0.8691], ["Cu", "2i", 0.444, 0.1731, 0.8498], ["As", "2i", 0.1156, 0.7008, 0.1184], ["As", "2i", 0.2916, 0.8035, 0.5002], ["O", "2i", 0.1228, 0.6446, 0.4625], ["O", "2i", 0.1439, 0.2481, 0.8183], ["O", "2i", 0.1484, 0.7034, 0.9387], ["O", "2i", 0.1852, 0.0669, 0.4043], ["O", "2i", 0.2446, 0.907, 0.1427], ["O", "2i", 0.2571, 0.45, 0.2067], ["O", "2i", 0.272, 0.7925, 0.6784], ["O", "2i", 0.4528, 0.2637, 0.5676]], "relaxed_in": "r²SCAN", "starting_structure": "a guess, made by putting other elements into another crystal's structure, and relaxing or resizing it with learned potentials"}, "values": {"refractive_index_at_589_nm": null, "onset_of_direct_absorption_at_1_per_μm_eV": null}, "ground_state": {"method": "r²SCAN", "program": "dft", "energy_above_hull_meV_per_atom": 36, "magnetic_order": "antiferromagnetic"}, "notes_on_the_results": {"notes": ["The unshifted direct gap is under 0.15 eV. The dipoles grow as one over that gap, and a shift doesn't shrink them, so the absorption near the edge can be far too high. So none of the figures in these notes is given as a value.", "Optical spectrum by independent particles, in the DFT code with r²SCAN, without excitons, local fields, phonons or spin–orbit coupling. Every transition is moved up by 1.24 eV, which makes the least direct gap 1.31 eV, as in HSE06. The band gap in HSE06 is 1.28 eV, and without phonons nothing is absorbed between the two.", "The transition across r²SCAN's least direct gap is weak: its Kane energy 2|p|²/m is 0.11 eV, as a mean over polarisations. No transition at that point up to 3.0 eV higher has a mean Kane energy of 1 eV. But absorption is strong just above that gap, from transitions at other k-points, so this one doesn't describe the edge, which is given no Kane energy.", "Averaged over polarisations, absorption reaches 1 per μm (10⁴ cm⁻¹) at 1.31 eV, which is 0.03 eV above the band gap of 1.28 eV, and 10 per μm at 1.31 eV. At 589 nm (2.10 eV) it is 9.4 per μm.", "Some polarisation reaches 1 per μm at 1.31 eV, and at 1.44 eV all of them do, a spread of 0.13 eV. The first polarisation lies at 55° from c and the last at 37° from b, 85° apart.", "Up to 8 eV, the mean ε₂, smoothed by 0.1 eV, has peaks of 1.6 at 3.4 eV and 2.8 at 5.1 eV.", "With the ions held, the mean permittivity is 7.67 in the static limit, for a long-wave index of 2.77 and a birefringence of 1.600. At 589 nm the mean refractive index is 0.79 (0.18 at 50° from a, 1.27 at 41° from c and 1.97 at 19° from b), with a birefringence of 1.787. That photon's energy lies above the direct gap, so the index there is the real part of a complex one, and can change fast with the wavelength. The mean index rises by 0.4122 from 656 to 486 nm, for an Abbe number of -0.4, which doesn't count, since the crystal absorbs at or near those wavelengths.", "Sunlight (AM1.5G) offers 36.4 mA/cm² above the band gap of 1.28 eV, of which a film 500 nm thick on a mirror, with no reflection at its front, absorbs 35.6. With only the radiative loss of a perfect absorber with that gap, the film's efficiency would be 32.2%.", "The shift exceeds the gap that it corrects, so the strength of the absorption near the edge is uncertain. In a magnet one shift for all transitions is crude, and those within an ion's own shell, which colour many such crystals, are missing. Local fields, which are strong in a molecule or a molecular ion, would lower the index most along its bonds, and can halve the birefringence.", "The remaining notes are on the crystal's structure and ground state.", "Without a U, the gap in r²SCAN of a compound with moments on an open d shell can be several times too narrow."]}, "run_times": {"this_property": ["HSE06 single point with band energies (56 atoms, 8 k-points, bands at 8 k-points, spin-polarised): 2.8 min on 32 vCPUs (AMD EPYC).", "r²SCAN single point with independent-particle optics (56 atoms, 160 k-points, 464 bands, k·p interpolation between the k-points, spin-polarised): 12 min on 16 vCPUs (AMD EPYC).", "r²SCAN single point with independent-particle optics (56 atoms, 160 k-points, 1 k-point for the optics, 63 empty bands, spin-polarised): 29 min on 16 vCPUs (AMD EPYC).", "Together these used 12 vCPU-hours."]}}